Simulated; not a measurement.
{"formula": "RbYZnCl6", "space_group": "P-31c", "property": "refractive index and optical absorption", "method": {"name": "r²SCAN+rVV10 by independent particles, moved to HSE06's gap, without excitons, local fields, phonons or spin–orbit coupling", "program": "dft", "known_error": "In our tests on 54 crystals with direct gaps over 1.2 eV, it missed the refractive index measured below the gap by 3% on average, while Abbe numbers were about a quarter too high, and absorption near the edge was often only half the measured."}, "notes": ["The onsets rest on HSE06's gap, which is too narrow in such halides, and leave out excitons, which lower a real edge and so take back part of that error. In our tests on five, that gap lay from 1.5 eV under the measured edge of absorption to 0.3 above it.", "The remaining notes are on the crystal's structure and ground state.", "The gap of a halide in r²SCAN+rVV10 is typically 25 to 35% too narrow, by our tests."], "values": {"refractive_index_at_long_wavelengths": 1.67, "electronic_permittivity": 2.79, "refractive_index_at_589_nm": 1.7, "refractive_index_at_589_nm_by_polarisation": {"across c": 1.7, "along c": 1.68}, "birefringence_at_long_wavelengths": 0.02, "birefringence_at_589_nm": 0.022, "abbe_number": 41, "onset_of_direct_absorption_at_1_per_μm_eV": 5.97, "onset_above_band_gap_eV": 0.02, "onset_of_direct_absorption_at_10_per_μm_eV": 6.3, "direct_absorption_at_589_nm_per_μm": 0, "efficiency_of_an_ideal_solar_cell_0.5_μm_thick_by_direct_absorption_percent": 0.0}, "structure": {"cell": {"a": 6.628, "c": 14.233}, "sites": [["Rb", "2b", 0, 0, 0], ["Y", "2c", "1/3", "2/3", 0.25], ["Zn", "2d", "2/3", "1/3", 0.25], ["Cl", "12i", 0.0194, 0.3801, 0.6477]], "relaxed_in": "r²SCAN+rVV10", "starting_structure": "a calculated one from the Alexandria database"}, "ground_state": {"method": "r²SCAN+rVV10", "program": "dft", "energy_above_hull_meV_per_atom": 45, "magnetic_order": "none"}, "notes_on_the_results": {"notes": ["Every transition is moved up by 0.93 eV, which makes the least direct gap 5.94 eV, as in HSE06. That is also its band gap.", "The transition across r²SCAN+rVV10's least direct gap, at Γ, is weak: its Kane energy 2|p|²/m is 0.49 eV, as a mean over polarisations (0.73 across c and 0.00 along c). Several states lie at each end, and the Kane energy is summed over those at one end. The first transition at that point whose mean Kane energy is 1 eV or more lies 0.34 eV higher.", "Some polarisation reaches 1 per μm at 5.96 eV, and at 6.23 eV all of them do, a spread of 0.28 eV. By axis, it is first reached at 5.96 eV across c and 6.23 eV along c.", "Up to 13 eV, the mean ε₂, smoothed by 0.1 eV, has peaks of 1.9 at 6.6 eV, 2.2 at 7.3 eV, 3.1 at 8.4 eV and 4.6 at 9.5 eV."]}, "run_times": {"this_property": ["HSE06 single point with band energies (18 atoms, 12 k-points, bands at 3 k-points): 41 s on 16 vCPUs (Intel Xeon).", "r²SCAN+rVV10 single point with independent-particle optics (18 atoms, 48 k-points, 179 bands, k·p interpolation between the k-points): 73 s on 4 vCPUs (Intel Xeon).", "r²SCAN+rVV10 single point with independent-particle optics (18 atoms, 48 k-points, 1 k-point for the optics, 62 empty bands): 66 s on 4 vCPUs (Intel Xeon).", "Together these used 20 vCPU-minutes."]}}